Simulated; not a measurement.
{"formula": "MnGaGe", "space_group": "I4/mmm", "property": "orbital make-up of the electronic states", "method": {"name": "r²SCAN, with Löwdin's projections of the states", "program": "our DFT code", "known_error": "In our tests on 61 crystals, our DFT code and VASP agreed within 0.05 eV on a centre and 1 point on a share nine times in ten, but another choice of orbitals often changes a share by 10 to 60% of itself, and typically moves a centre by 0.1 eV, or by 0.3 for an early metal's d and 0.7 for a metal's p."}, "notes": ["Our DFT code projects the states on free atoms' orbitals, made orthogonal by Löwdin's method, and our own script averages over energy, so counts and shares are approximate.", "A shell's centre is the mean energy of the middle 80% of its filled states, over all its element's atoms, and its marks are the means around their 10% and 90% points. Its count includes its share of the bonds, so a formally empty shell has one too.", "Energies are from the Fermi level, and states are counted down to −12 eV, or −17 for Ga 4s, Ga 4p, Ge 4s and Ge 4p. A shell may have gaps between its marks, so its centre is a mean and needn't be a level. Weight in a distant band can pull a mark far out, and the centre too.", "Densities of states are of both spins, and are converged to about 5%, except beside narrow peaks and in dips. Those at the Fermi level are averaged over about 0.1 eV, so beside a steep edge they take in its tail.", "The rest of the states lies in shells that aren't named, such as most elements' outer s, or in no orbital, as between the atoms. Most metals' empty p shells aren't projected on, so their neighbours' counts and shares take in part of that weight.", "The remaining notes are on the crystal's structure and ground state.", "r²SCAN can give a metal moments that are too large, or that the real one lacks, and can choose the wrong order.", "r²SCAN's large moments on Mn made several metals' volumes over 5% too large in our tests."], "caution": "The crystal's structure or ground state is in some doubt; see the notes after the results.", "values": {"filled_shells": {"Mn 3d": {"electrons_per_atom": 5.8, "centre_eV": -2.63, "lower_mark_eV": -4.7, "upper_mark_eV": -0.6}, "Ga 4s": {"electrons_per_atom": 1.2, "centre_eV": -6.84, "lower_mark_eV": -10.7, "upper_mark_eV": -2.3}, "Ga 4p": {"electrons_per_atom": 2.1, "centre_eV": -4.36, "lower_mark_eV": -10.2, "upper_mark_eV": -1.0}, "Ge 4s": {"electrons_per_atom": 1.4, "centre_eV": -8.98, "lower_mark_eV": -11.5, "upper_mark_eV": -3.7}, "Ge 4p": {"electrons_per_atom": 2.9, "centre_eV": -3.77, "lower_mark_eV": -7.8, "upper_mark_eV": -1.1}}, "states_at_the_fermi_level_per_eV_per_atom": 0.53, "mean_states_per_eV_per_atom_in_ranges_from_the_fermi_level": {"−1.5 to 0 eV": 0.47, "−0.3 to 0 eV": 0.56, "0 to 0.3 eV": 0.47, "0 to 1.5 eV": 0.45}, "shares_at_the_fermi_level_percent": {"Mn 3d": 57, "Ge 4p": 17, "Ga 4p": 14, "Ga 4s": 4, "Ge 4s": 4, "the rest": 5}, "states_at_the_fermi_level_per_eV_per_atom_of_its_element": {"Mn 3d": 0.91, "Ga 4s": 0.061, "Ga 4p": 0.22, "Ge 4s": 0.056, "Ge 4p": 0.27}}, "structure": {"cell": {"a": 4.016, "c": 11.774}, "sites": [["Mn", "4c", 0, 0.5, 0], ["Ga", "4e", 0, 0, 0.1464], ["Ge", "4e", 0, 0, 0.3577]], "relaxed_in": "r²SCAN", "starting_structure": "a calculated one from the Alexandria database"}, "ground_state": {"method": "r²SCAN", "program": "our DFT code", "energy_above_hull_meV_per_atom": 51, "magnetic_order": "ferromagnetic", "kind_of_order_is_decided_in_this_method": false}, "notes_on_the_results": {"notes": ["Within 1.5 eV of the Fermi level the density of states, per eV and atom and averaged over about 0.1 eV, is highest (0.92) at the upper end of that range. Within 1.5 eV of the Fermi level it is lowest (0.22) at +0.65 eV.", "The remaining notes are on the crystal's structure and ground state.", "Another structure of this formula, one from the Materials Project in space group P4/nmm, lies 10 meV per atom below the crystal.", "The magnetic order is undecided, since the lowest states are too close to rank with confidence."]}, "run_times": {"this_property": ["Our DFT code, r²SCAN single point with density of states (6 atoms, 9×9×9 k-mesh, 17×17×17 k-mesh for the density of states, spin-polarised): 22 s on 16 vCPUs (AMD EPYC)."]}}